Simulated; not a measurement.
{"formula": "Mg4MnSe5", "space_group": "Cm", "property": "band gap and magnetic moments under pressure", "method": {"name": "r²SCAN+rVV10, from cells of slightly less and more volume with the shape and atoms relaxed, at 0 K", "program": "dft", "known_error": "In our tests of r²SCAN on nine mostly stiff crystals without moments, the gap's dE/d ln V was on average 1.0 eV from the measured one and its dE/dP 7 meV per GPa, though a soft crystal's error per GPa can be many times that, and those tests say nothing of a magnet's slopes."}, "notes": ["The remaining notes are on the crystal's structure and ground state.", "Without a U, the gap in r²SCAN+rVV10 of a compound with moments on an open d shell can be several times too narrow.", "r²SCAN+rVV10 can choose the wrong magnetic order, or give one to a crystal that really has none."], "structure": {"cell": {"a": 13.866, "b": 4.176, "c": 10.239, "beta": 119.54}, "sites": [["Mg", "2a", 0, 0, 0], ["Mg", "2a", 0.2008, 0, 0.8012], ["Mg", "2a", 0.399, 0, 0.597], ["Mg", "2a", 0.598, 0, 0.3986], ["Mn", "2a", 0.7988, 0, 0.1988], ["Se", "2a", 0.2016, 0, 0.0529], ["Se", "2a", 0.4003, 0, 0.8486], ["Se", "2a", 0.6, 0, 0.6503], ["Se", "2a", 0.798, 0, 0.446], ["Se", "2a", 0.9969, 0, 0.2483]], "relaxed_in": "r²SCAN+rVV10", "starting_structure": "a guess, made by putting other elements into another crystal's structure, and relaxing or resizing it with learned potentials"}, "values": {"gap_slope_with_pressure_meV_per_GPa": 64.5, "gap_slope_with_log_volume_eV": -3.34, "least_direct_gap_slope_with_log_volume_eV": -3.47, "log_moment_slope_with_log_volume": 0.09, "hydrostatic_bulk_modulus_GPa": 51.7}, "ground_state": {"method": "r²SCAN+rVV10", "program": "dft", "energy_above_hull_meV_per_atom": 29, "band_gap_eV": 2.85, "magnetic_order": "antiferromagnetic"}, "notes_on_the_results": {"notes": ["With 2% less and more volume (steps of 0.02 in ln V), and the shape and atoms relaxed, in the same magnetic order, the pressure changes by +1.08 and −0.99 GPa, which is a bulk modulus of 51.7 GPa. Each 1% of volume changes a by 0.33%, b by 0.34% and c by 0.33%, and the angles too.", "The r²SCAN+rVV10 gap changes by +68 meV when squeezed and by −66 meV when stretched, so dE/d ln V is −3.34 eV and dE/dP is 64.5 meV per GPa.", "The least direct gap changes by +70 meV when squeezed and by −69 meV when stretched, so its dE/d ln V is −3.47 eV and its dE/dP is 67.2 meV per GPa.", "The integral of the spin density's size, which is 0.49 μB per atom, changes by −0.19% when squeezed and by +0.18% when stretched, so d ln m/d ln V is 0.09."]}, "run_times": {"this_property": ["r²SCAN+rVV10 relaxation in a fixed cell, 9 runs (20 atoms, 80 k-points, spin-polarised): from 69 s (3 steps) to 4.2 min (4 steps) on 16 vCPUs (Intel Xeon), summing to 17 min.", "r²SCAN+rVV10 single point with band energies, 3 runs (20 atoms, 80 k-points, spin-polarised): from 98 s (bands at 64 k-points) to 2.1 min (bands at 52 k-points) on 16 vCPUs (Intel Xeon), summing to 5.6 min.", "Together these used 6.1 vCPU-hours."]}}